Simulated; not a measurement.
{"formula": "SrCeAlS4", "space_group": "P2_1/m", "property": "magnetic ground state among collinear orders", "method": {"name": "r²SCAN", "program": "dft", "known_error": "On compounds of Ce, Yb and the actinides in our tests, it told rightly whether a magnet has a net moment or is an antiferromagnet in 29 of 41, and gave moments to 30 of 43 that have no magnetic order. Its competing phases and elements may have used any of our builds. Put on one zero, their energies agreed within 0.13 meV per atom in nine of ten, but about one magnetic run in fifty ended in another state."}, "notes": ["The moments are spins alone, and a site's is that within a sphere whose radius is about 0.4 of its atom's shortest bond.", "r²SCAN leaves the 4f electron of trivalent Ce at the Fermi level, which can make an insulator a metal. A partly filled 4f shell has several states in r²SCAN, and a calculation can end in one that is up to 0.1 eV per atom above the lowest.", "The moment on Ce is the spin alone, without the orbital moment, which opposes the spin and is usually larger."], "caution": "Some of these results are doubtful; see the notes after them.", "structure": {"cell": {"a": 6.645, "b": 6.638, "c": 8.146, "beta": 107.46}, "sites": [["Sr", "2e", 0.2394, 0.25, 0.4351], ["Ce", "2e", 0.2756, 0.25, 0.9458], ["Al", "2e", 0.7334, 0.25, 0.809], ["S", "2e", 0.9261, 0.25, 0.0849], ["S", "2e", 0.9329, 0.25, 0.6342], ["S", "4f", 0.4974, 0.0038, 0.243]], "relaxed_in": "r²SCAN", "starting_structure": "a calculated one from the Alexandria database"}, "values": {"magnetic_order": "antiferromagnetic", "kind_of_order_is_decided_in_this_method": true, "net_moment_μB_per_formula_unit": 0.0, "site_moments_μB": {"Ce": [0.99, -0.99]}, "list_of_orders": [{"order": "the ground state's order (spins opposed in half of the Ce–Ce pairs at 4.37 Å, half at 5.21 Å, all of the bridged Ce–Ce pairs at 6.64 Å, all of the other Ce–Ce pairs at 6.64 Å and half of the Ce–Ce pairs at 7.82 Å)", "energy_meV_per_magnetic_atom": -2.5}, {"order": "spins opposed in half of the Ce–Ce pairs at 4.37 Å, half at 5.21 Å, all of the bridged Ce–Ce pairs at 6.64 Å, none of the other Ce–Ce pairs at 6.64 Å and half of the Ce–Ce pairs at 7.82 Å", "energy_meV_per_magnetic_atom": -2.5}, {"order": "parallel spins", "energy_meV_per_magnetic_atom": 0}, {"order": "spins opposed in all of the Ce–Ce pairs at 4.37 Å, all at 5.21 Å, none of the bridged Ce–Ce pairs at 6.64 Å, none of the other Ce–Ce pairs at 6.64 Å and all of the Ce–Ce pairs at 7.82 Å", "energy_meV_per_magnetic_atom": 1.0}]}, "ground_state": {"method": "r²SCAN", "program": "dft", "energy_above_hull_meV_per_atom": 31}, "notes_on_the_results": {"notes": ["By their coarse meshes of k-points, the list's energies can be several meV off.", "Spins are opposed in half of the Ce–Ce pairs at 4.37 Å and in half at 5.21 Å. The spins form alternating (110) layers, 4.6 Å apart.", "This is the lowest state found from 11 collinear starts. The list's distances and energies, per Ce, are from rougher runs with fewer k-points, on the structure relaxed from parallel spins. With the full k-points, and relaxed only where that promised a gain, this state lies 2.1 meV per Ce below parallel spins. Relaxing this order promised next to no gain, so its structure is the one to which the parallel start relaxed. The list leaves out further states, from 0.0 up.", "Beside the open 4f shell of trivalent Ce, the gap in r²SCAN usually opens at the 4f levels, and one of this size was typically a third of HSE06's in our tests."]}}